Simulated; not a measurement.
{"formula": "C10H10Na2O8S2", "space_group": "P2_1/c", "property": "point defect", "of": {"defect": "H vacancy", "site": ["H", "4e", 0.3156, 0.237, 0.8662]}, "method": {"name": "r²SCAN+rVV10 supercell at one k-point, searched from several starting structures in PBEsol, corrected for its size, and set against HSE06's band edges", "program": "VASP 6.6.1, with our DFT code for the band edges and the permittivity, and pydefect 0.10.1 for the correction"}, "notes": ["Charges from +3 to −1 were calculated, in a supercell of 128 atoms whose images lie 11.0 Å apart. There, at one mean-value k-point, away from Γ, VASP relaxed ten defect structures with PBEsol, and then, with r²SCAN+rVV10, the best at each charge that the defect held. A relaxation stops, often at its first step in the second functional, once it is predicted to gain under 4 meV more in the first or 8 meV in the second, and that gain is counted. One that runs out of steps may have up to 50 meV left. The size correction (after Kumagai and Oba) uses a static permittivity of 3.8 to 4.8 by axis. Of three sites it is on the one that is lowest at a charge of +1, by 0.10 and 0.89 eV in PBEsol. Its other charges were started only there, and on another site its levels may differ. Of the five sites that H has, only three were calculated.", "The remaining notes are on the crystal's structure and ground state.", "The gap in r²SCAN+rVV10 is typically 20 to 30% too narrow, by our tests."], "caution": "Some of these results are doubtful; see the notes after them.", "structure": {"cell": {"a": 11.388, "b": 5.481, "c": 10.557, "beta": 97.23}, "sites": [["Na", "4e", 0.0874, 0.0976, 0.1599], ["H", "4e", 0.1227, 0.1456, 0.8806], ["H", "4e", 0.1336, 0.5798, 0.2943], ["H", "4e", 0.3156, 0.237, 0.8662], ["H", "4e", 0.3201, 0.5635, 0.6419], ["H", "4e", 0.4674, -0.0196, 0.7919], ["C", "4e", 0.3529, 0.6298, 0.0273], ["C", "4e", 0.3865, 0.6787, 0.6076], ["C", "4e", 0.4077, 0.2232, 0.3968], ["C", "4e", 0.4385, 0.0247, 0.4802], ["C", "4e", 0.4929, 0.1326, 0.8545], ["O", "4e", 0.0922, 0.0752, 0.7979], ["O", "4e", 0.1351, 0.7354, 0.5424], ["O", "4e", 0.1745, 0.1692, 0.5173], ["O", "4e", 0.1833, 0.6077, 0.8395], ["S", "4e", 0.1994, 0.5813, 0.9792]], "relaxed_in": "r²SCAN+rVV10", "starting_structure": "a measured one from the Crystallography Open Database"}, "values": {"host_band_gap_eV": 3.75, "stable_charges": [0, -1], "transition_levels": [{"charges": "0/-1", "above_valence_band_eV": 3.34, "below_conduction_band_eV": 0.41}], "formation_energy_with_fermi_level_at_valence_band_top_eV": {"+1": 2.42, "0": 2.19, "-1": 5.53}, "formation_energy_with_fermi_level_in_mid_gap_eV": 2.19, "growth_for_these_energies": {"chemical_potentials_from_elements_at_0_K_eV": {"H": -0.41}, "in_equilibrium_with": ["the phases into which the crystal would decompose, in its place", "solid H₂O from the Materials Project", "solid Na₂SO₄ from the Materials Project", "solid Na₂S·9H₂O"]}, "unpaired_electrons": {"0": 1, "-1": 0}, "capture_of_a_carrier": {"charge_before": -1, "captures": "hole", "zero_phonon_line_eV": 3.34, "relaxation_energy_eV": 0.88, "mean_phonon_energy_meV": 105, "huang_rhys_factor": null, "classical_barrier_to_nonradiative_capture_eV": 1.72, "emission_peak_if_radiative_eV": 2.46, "emission_width_at_300_K_eV": 0.73}}, "ground_state": {"method": "r²SCAN+rVV10", "program": "our DFT code", "energy_above_hull_meV_per_atom": 147, "magnetic_order": "none"}, "notes_on_the_results": {"notes": ["Aligned by the mean electrostatic potential, HSE06's valence-band top lies 0.34 eV below r²SCAN+rVV10's, and its conduction-band bottom 0.34 eV above r²SCAN+rVV10's, whose gap is 3.07 eV with the supercell's settings. Unless it is said below, a deep level stays put while those edges move, so its depth changes by that edge's shift.", "No positive state was found to be stable in the gap (though the crossing (+1/0) lies only 0.23 eV inside the valence band).", "At a charge of 0, with one unpaired electron and 65% of the atoms' spin on one C, its nearest C (at first 1.08 Å away) moves about 0.05 Å outwards. At a charge of −1, its nearest C (at first 1.08 Å away) moves about 0.2 Å inwards.", "By these energies the crystal can't form from H₂ and O₂ at 1000 K and 1 bar (−0.71 eV for H and −1.10 eV for O), so, of the growths that its competing phases allow, the one that needs the least of those gases is taken, whether or not it is the best. These energies put the crystal 147 meV per atom above its competing phases of other formulas, so it is taken as level with them, which narrows the chemical potentials' range or fixes them.", "At a charge of −1 the defect can capture a hole from the valence-band top, which frees 3.34 eV. The atoms then move, by 3.1 amu^½ Å in mass-weighted distance, and give 0.88 eV to phonons, so the emission peaks at 2.46 eV. Of that relaxation, 0.24 eV is the correction for the cell's size, mostly for the ions' polarisation beyond it. The motion and its forces are only those within the cell. By the forces that set off that motion, the phonons' mean energy is 105 meV, and so the Huang–Rhys factor is 8.4. That makes the band 0.72 eV wide at half its height in the cold, and 0.73 eV at 300 K. The two states' parabolas cross 1.7 eV up, which is the classical barrier to capture without light. Any error in HSE06's gap passes into these energies. Stiff modes rule the phonons' mean energy, and far softer ones the atoms' motion, so that Huang–Rhys factor can't be trusted. The hole is taken from its band's edge, though by this method it first traps itself in this crystal, by perhaps 0.25 eV, which would lower the zero-phonon line by as much. In our tests in GaN, this method's emission peaks were 0.15 to 0.9 eV too low.", "No growth is in equilibrium with so unstable a crystal. Its own atoms' chemical potentials are on average 0.15 eV higher than those that are used, and one element's may be many times that, which would shift the formation energies, but not the levels.", "By this method, the last electron at a charge of −1 is bound hardly more deeply, if at all, than one that traps itself in the perfect crystal, which gains perhaps 0.31 eV with its self-interaction avoided. So it may belong or pass to the host, and that charge may not be stable. HSE06 often makes so wide a gap too narrow, by a few tenths of an eV or, in the widest, by over 2 eV, so levels may lie further from one edge or both than is given, and one just inside the true gap may be missed. The edges' error also passes into the formation energies of charged states, and of those with a shallow or localised carrier.", "The remaining notes are on the crystal's structure and ground state.", "Its volume ends 5% smaller than in the measured structure from which it began."], "on_the_method": {"known_error": "This sort of defect wasn't checked systematically, but donors' levels deeper than 0.1 eV were 0.4 eV from measured ones on average, and anion vacancies' 0.6 eV; formation energies were 0.5 eV off for Schottky and Frenkel pairs, nearly all in halides, and a like calculation of neutral oxygen vacancies was 0.8 eV off."}}, "run_times": {"this_property": ["Our DFT code, r²SCAN single point, 2 runs (64 atoms): 9 s (16 k-points) and 17 s (72 k-points) on 16 vCPUs (AMD EPYC).", "Our DFT code, r²SCAN single point with band energies, 3 runs (64 atoms): from 10 s (36 k-points, bands at 4 k-points) to 37 s (16 k-points, bands at 67 k-points) on 16 vCPUs (AMD EPYC), summing to 62 s.", "Our DFT code, HSE06 single point with band energies (64 atoms, 8 k-points, bands at 1 k-point): 1.8 min on 32 vCPUs (Intel Xeon).", "Our DFT code, r²SCAN DFPT Γ-point phonons, permittivity and Born charges with their ground state (64 atoms, 16 k-points, further k-points of its own for the field's response): 2.8 min on 16 vCPUs (AMD EPYC).", "pydefect, finite-size charge corrections, 10 runs: 2 to 4 s each on 4 vCPUs, summing to 27 s.", "Its runs, timed or not, include those on the perfect crystal, and any on an element, but not those behind its hull of competing phases."]}}